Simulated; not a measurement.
{"material": "amorphous Si₃₇C₃₁H₁₈N₁₄ at 2.300 g/cm³", "family": "covalent amorphous films", "design": {"base": "Si", "second": "C", "second_percent": 31, "third": "H", "third_percent": 18, "fourth": "N", "fourth_percent": 14, "packing": 89}, "nominal_atomic_percent": {"C": 31.0, "H": 18.0, "N": 14.0, "Si": 37.0}, "method": "One cell of this glass, which learned potentials quenched from the melt and DFT then relaxed. One cell's values scatter about the glass's. Springs hindered gas molecules from forming while it was hot, and where there is Si they also hinder any O from bonding to C or H. The density is an input. So fast a quench leaves far more dangling bonds than a real film has, and the composition may really crystallise or unmix. VASP then calculated the cells in r²SCAN+rVV10 at one k-point, without spin. A cell counts as relaxed if no force is over 0.15 eV/Å. A learned potential proposes how the ions follow a strain or a field, and directions in which it slides are pinned. That can leave one cell's modulus a fifth too high. The moduli are Voigt's averages, an upper bound. Neighbours are counted within 0.4 Å of the sum of their covalent radii but not across four-membered rings, and their means are over the atoms other than hydrogen. The mean bond length averages each kind of bond's median, and leaves out bonds to hydrogen. The formation energy is from the elements' crystals and molecules, whose runs had their own cutoff and k-meshes, with no correction. The electrons' responses are plain r²SCAN's. The spectrum is of independent electrons on a finer mesh, with the empty bands raised by HSE06's shift. The index is at 633 nm, from ε∞ in a finite field, with that spectrum's dispersion. A defect's absorption can pull a cell's index below √ε∞.", "check_against_measurements": {"summary": "Against measurements on deposited films, at their measured densities, this method's mean error, and its root-mean-square error in a change, were: Young's modulus 15% high and 31% (9 cases, and 4 with no value); index 31% high and 76% (10 cases, and 7 with no value); dielectric constant κ 4% low and 23% (13 cases, and 1 with no value). Over amorphous materials of all sorts, they were 1% high and 2% for 50 bond lengths, and 1% high and 13% for 53 coordination numbers. The index did no better than predicting no change. No formation energy or thermal conductivity was compared.", "properties": {"Young's modulus": {"bar": "missed, with an error in a change of 31%, against a bar of 22% and 143% for predicting no change", "least_change_taken_as_resolved": "37%"}, "dielectric constant κ": {"bar": "missed, with an error in a change of 23%, against a bar of 15% and 40% for predicting no change", "least_change_taken_as_resolved": "27%"}, "mean bond length": {"bar": "missed, with an error in a change of 2.7% among films, against a bar of 2% and 22% for predicting no change", "least_change_taken_as_resolved": "4%"}, "mean coordination number": {"bar": "missed, with an error in a change of 13% (15% among films), against a bar of 10% and 69% for predicting no change", "least_change_taken_as_resolved": "17%"}}, "failed": {"refractive index": "an error in a change of 76%, against a bar of 3.5% and 18% for predicting no change"}}, "atoms_in_the_cell": {"C": 35, "H": 20, "N": 16, "Si": 42}, "density_g_per_cm3": 2.3, "youngs_modulus_gpa": 174.507, "mean_coordination": 3.785, "mean_bond_length_angstrom": 1.858, "formation_energy_ev_per_atom": -0.154, "pressure_gpa": -6.184, "bulk_modulus_gpa": 89.326, "shear_modulus_gpa": 74.296, "failures": [], "structure_from_the_learned_potential": {"cubic_cell_side_angstrom": 11.001, "positions_angstrom": {"C": [[2.755, 6.52, 5.575], [6.341, 3.447, 7.74], [4.432, 1.847, 5.507], [8.946, 9.972, 8.221], [7.925, 8.898, 5.522], [1.533, 7.479, 8.586], [2.237, 0.426, 3.625], [2.295, 3.715, 4.255], [7.489, 1.448, 9.177], [1.427, 1.532, 6.107], [2.003, 1.349, 0.423], [8.455, 0.236, 1.552], [2.985, 4.905, 9.78], [9.557, 1.936, 7.195], [2.377, 9.395, 5.504], [9.936, 6.933, 8.893], [4.721, 0.487, 10.535], [2.716, 9.718, 0.841], [3.434, 8.978, 6.594], [5.217, 10.194, 4.962], [5.706, 10.366, 0.201], [6.053, 9.853, 8.025], [4.16, 1.103, 7.044], [6.347, 1.046, 2.991], [7.405, 0.791, 6.061], [5.551, 6.892, 7.192], [1.348, 7.715, 2.926], [2.951, 2.489, 0.618], [4.105, 8.179, 9.567], [5.926, 3.37, 0.194], [10.477, 8.247, 0.443], [2.167, 10.58, 8.772], [1.407, 2.447, 8.667], [0.462, 3.719, 0.275], [0.847, 4.763, 7.051]], "H": [[2.707, 5.012, 1.574], [0.098, 3.501, 1.287], [6.538, 4.448, 7.356], [1.312, 3.786, 3.783], [8.531, 5.207, 7.385], [1.001, 6.677, 2.757], [3.68, 9.158, 3.051], [5.445, 5.978, 10.122], [8.767, 4.015, 2.499], [2.555, 6.763, 6.64], [9.91, 9.744, 7.738], [4.017, 4.546, 9.704], [10.791, 4.46, 10.85], [5.129, 5.975, 7.62], [3.022, 4.115, 3.548], [5.528, 1.655, 2.585], [1.093, 10.493, 8.985], [5.477, 4.214, 2.739], [6.534, 6.636, 6.788], [9.97, 4.179, 8.91]], "N": [[10.962, 7.653, 5.773], [9.269, 1.218, 3.851], [10.42, 10.5, 5.54], [5.442, 7.408, 4.228], [4.314, 7.666, 1.438], [9.83, 9.111, 3.405], [0.038, 10.577, 1.747], [7.187, 7.709, 9.708], [1.861, 6.975, 0.182], [9.535, 9.138, 10.827], [10.315, 0.912, 10.157], [6.672, 6.112, 1.415], [3.398, 4.003, 7.059], [7.946, 3.457, 2.302], [7.776, 4.902, 9.914], [6.612, 8.949, 2.608]], "Si": [[2.765, 8.85, 8.315], [2.368, 1.114, 7.687], [7.574, 10.02, 6.907], [7.601, 2.088, 7.374], [5.933, 0.848, 4.816], [0.216, 6.737, 7.401], [6.501, 4.322, 1.669], [2.176, 4.11, 8.315], [2.851, 6.747, 9.771], [2.67, 1.958, 4.724], [4.424, 7.372, 5.73], [9.244, 0.873, 5.595], [8.791, 8.438, 9.377], [6.476, 8.87, 4.389], [5.721, 7.41, 2.413], [6.187, 0.088, 9.473], [0.268, 2.743, 7.159], [1.792, 0.098, 1.807], [4.713, 2.888, 6.987], [9.645, 10.787, 2.927], [5.764, 8.108, 8.653], [6.722, 10.508, 1.798], [3.493, 10.079, 4.157], [8.023, 1.762, 2.64], [9.71, 8.864, 5.157], [2.874, 10.976, 10.478], [10.932, 8.677, 2.155], [6.808, 6.209, 10.61], [2.3, 4.188, 0.421], [1.126, 10.885, 5.319], [6.888, 3.338, 9.675], [2.554, 7.931, 1.462], [0.423, 7.366, 10.185], [9.79, 10.797, 0.379], [4.632, 2.196, 0.253], [0.669, 2.079, 10.345], [2.333, 4.737, 5.831], [4.731, 10.322, 6.775], [1.533, 7.804, 4.882], [9.201, 0.787, 8.801], [9.034, 5.313, 8.784], [4.413, 8.994, 0.269]]}}, "structure_relaxed_by_dft": {"cubic_cell_side_angstrom": 11.001, "positions_angstrom": {"C": [[2.759, 6.521, 5.572], [6.352, 3.428, 7.746], [4.434, 1.833, 5.516], [8.964, 9.95, 8.218], [7.92, 8.876, 5.528], [1.52, 7.472, 8.565], [2.243, 0.418, 3.642], [2.3, 3.724, 4.254], [7.506, 1.438, 9.194], [1.422, 1.534, 6.105], [2.0, 1.36, 0.432], [8.457, 0.242, 1.566], [2.965, 4.92, 9.814], [9.577, 1.914, 7.212], [2.381, 9.4, 5.503], [9.939, 6.894, 8.884], [4.703, 0.483, 10.51], [2.712, 9.727, 0.853], [3.441, 8.954, 6.594], [5.223, 10.181, 4.973], [5.712, 10.372, 0.208], [6.062, 9.852, 8.031], [4.159, 1.1, 7.02], [6.348, 1.058, 3.014], [7.425, 0.775, 6.056], [5.553, 6.884, 7.2], [1.358, 7.736, 2.934], [2.958, 2.516, 0.628], [4.102, 8.194, 9.564], [5.946, 3.344, 0.204], [10.486, 8.296, 0.408], [2.148, 10.575, 8.754], [1.421, 2.452, 8.678], [0.421, 3.713, 0.267], [0.851, 4.769, 7.063]], "H": [[2.567, 5.079, 1.586], [0.048, 3.495, 1.28], [6.542, 4.426, 7.336], [1.318, 3.813, 3.771], [8.532, 5.233, 7.351], [0.979, 6.711, 2.743], [3.696, 9.171, 3.039], [5.438, 5.995, 10.1], [8.776, 4.035, 2.447], [2.555, 6.781, 6.636], [9.927, 9.737, 7.72], [3.998, 4.545, 9.761], [10.749, 4.441, 10.812], [5.115, 5.971, 7.633], [3.047, 4.13, 3.561], [5.528, 1.682, 2.624], [1.065, 10.494, 8.941], [5.447, 4.212, 2.75], [6.538, 6.612, 6.799], [9.977, 4.151, 8.877]], "N": [[10.958, 7.632, 5.767], [9.284, 1.235, 3.866], [10.425, 10.486, 5.54], [5.435, 7.398, 4.222], [4.309, 7.661, 1.435], [9.818, 9.108, 3.408], [0.059, 10.573, 1.765], [7.202, 7.706, 9.707], [1.82, 7.05, 0.153], [9.596, 9.118, 10.827], [10.344, 0.875, 10.158], [6.665, 6.103, 1.407], [3.401, 4.008, 7.071], [7.938, 3.474, 2.331], [7.773, 4.884, 9.895], [6.6, 8.957, 2.615]], "Si": [[2.761, 8.851, 8.305], [2.367, 1.12, 7.677], [7.573, 10.013, 6.904], [7.61, 2.062, 7.379], [5.939, 0.84, 4.831], [0.227, 6.697, 7.361], [6.483, 4.313, 1.682], [2.182, 4.117, 8.332], [2.868, 6.767, 9.772], [2.675, 1.964, 4.728], [4.433, 7.372, 5.732], [9.264, 0.875, 5.607], [8.79, 8.392, 9.304], [6.475, 8.865, 4.398], [5.723, 7.406, 2.416], [6.189, 0.079, 9.477], [0.289, 2.744, 7.164], [1.843, 0.125, 1.824], [4.72, 2.889, 6.986], [9.634, 10.797, 2.952], [5.762, 8.108, 8.648], [6.704, 10.531, 1.82], [3.508, 10.082, 4.161], [8.021, 1.778, 2.662], [9.703, 8.848, 5.168], [2.845, 10.971, 10.46], [10.972, 8.751, 2.204], [6.804, 6.188, 10.604], [2.257, 4.197, 0.432], [1.132, 10.886, 5.307], [6.892, 3.304, 9.67], [2.561, 7.936, 1.476], [0.429, 7.324, 10.096], [9.801, 10.845, 0.426], [4.629, 2.191, 0.243], [0.673, 2.081, 10.345], [2.338, 4.74, 5.836], [4.734, 10.314, 6.784], [1.541, 7.805, 4.894], [9.208, 0.766, 8.807], [9.023, 5.279, 8.76], [4.412, 9.014, 0.266]]}}, "run_times": ["melt and quenches on learned NEPs in LAMMPS, and an anneal on PET-MAD-S 1.6, 6 runs (112 to 113 atoms): 4,426 to 6,214 s each on 4 vCPUs (AMD EPYC).", "r²SCAN+rVV10 relaxation in VASP, 6 runs (112 to 113 atoms): 398 to 4,473 s each on 16 vCPUs (AMD EPYC, Intel Xeon).", "r²SCAN response to a field in VASP, 3 runs (113 atoms): 1,577 to 2,698 s each on 16 vCPUs (AMD EPYC).", "r²SCAN response to a field in VASP (again, by damped steps, as the Born charges had missed their sum rule), 2 runs (113 atoms): 2,510 to 2,611 s each on 16 vCPUs (AMD EPYC, Intel Xeon).", "r²SCAN+rVV10 force constants in VASP, 3 runs (113 atoms): 722 to 1,074 s each on 16 vCPUs (AMD EPYC, Intel Xeon).", "r²SCAN+rVV10 elastic constants in VASP, 6 runs (112 to 113 atoms): 1,121 to 5,248 s each on 16 vCPUs (AMD EPYC).", "HSE06 levels in VASP, 4 runs (112 to 113 atoms): 112 to 745 s each on 16 vCPUs (AMD EPYC).", "r²SCAN optical spectrum in VASP, 4 runs (112 to 113 atoms): 473 to 839 s each on 16 vCPUs (AMD EPYC).", "r²SCAN response to a field in VASP, with no result: 403 s on 16 vCPUs (AMD EPYC)."]}